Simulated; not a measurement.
{"molecule": "TiCp2Me", "what": "The cross section and rate for the ionisation of bis(cyclopentadienyl)(methyl)titanium by electrons, with its polarisability, in the gas", "formula": "C11H13Ti", "ligands": {"Cp": "cyclopentadienyl", "Me": "methyl"}, "about": "Each species is calculated as one molecule in vacuum, in its lowest form found. Molecules are chosen to fill series, and some have never been made.", "series": ["The ions of MCp2Me, in the gas", "The ions of TiMeX2, in the gas", "The ions of TiCpₙMe, in the gas", "The ions of TiCp₃₋ₙMeₙ, in the gas", "The ions of TiCp2Meₙ, in the gas"], "method": {"structure": "The lowest form found of the neutral, a doublet, from starts that the learned potential OrbMol-v2 proposed. It was relaxed in ωB97X-D3(BJ), in PySCF.", "cross_section": "The binary-encounter-Bethe (BEB) model of Kim and Rudd (Phys. Rev. A 50, 3954), a formula with no fitted constant, on the binding and kinetic energies of Hartree–Fock orbitals from PySCF 2.15.1. Those are in def2-TZVP. The level with the largest share (76%) of the orbital that ωB97X-D3(BJ)'s ion lacks is moved to ωB97M-V's vertical ionisation energy, as is any that lies above that, and the others keep Hartree–Fock's energies, which are often too deep. The rates depend strongly on those levels, so they're rougher than the peak. It's the total over all the ions that a collision gives, but leaves out excitation followed by autoionisation. Orbitals of like energies are listed together. Atoms beyond Ne have that basis uncontracted, and SBKJC core potentials, after Huo and Kim (Chem. Phys. Lett. 319, 576). Ionisation from those cores is left out.", "on_G₀W₀'s_levels": "The same sum, on ωB97X-D3(BJ)'s orbitals in that basis, with their binding energies from PySCF's G₀W₀ (density-fitted, by analytic continuation), and with no level moved. Each estimates a band of the photoelectron spectrum, without spin–orbit coupling, though beyond about 20 eV a real band often breaks up into satellites. Levels that DFT puts deeper than 40 eV only keep DFT's energies, and are marked so. A level's make-up is Löwdin's, in the free atoms' orbitals. Each spin has levels of its own, which only roughly stand for the ion's multiplets.", "dipole_and_polarisability": "ωB97M-V without its VV10 term, in PySCF, with all electrons in x2c-TZVPPall and diffuse functions. The polarisability is the electronic part alone, from the dipole in small static fields."}, "checks_against_measurements": ["On 1 measured peak cross section of a transition metal's compound, BEB on Hartree–Fock's levels is off by 0.30 Å² (2.0%), but that is too few to judge. BEB on G₀W₀'s levels is off by 9.7%.", "The rates, and the cross sections away from the peak, aren't checked.", "On 23 measured first photoelectron bands of transition metals' compounds (mostly closed shells), G₀W₀ is off by a mean of 0.25 eV (2.6%) and at most 0.7 eV, which passes the limit of 5% that was set beforehand. Their deeper levels aren't checked.", "On 16 measured polarisabilities (of hydrides, halides, three metallocenes and OsO4), ωB97M-V is off by a mean of 0.31 Å³ (3.6%), which passes the limit of 6% that was set beforehand, as do its trends. It had no case like this one, so this counts as unchecked."], "vertical_ionisation_energy_eV": {"ωB97M-V": 6.41, "PBE0-D3(BJ)": 6.29, "r²SCAN-D4": 6.18, "B2GP-PLYP-D3(BJ)": 5.99}, "Hartree–Fock_orbitals_[binding_eV,kinetic_eV,electrons]": [[8.5, 34.1, 2], [9.3, 29.2, 2], [9.3, 32.9, 2], [9.3, 38.2, 2], [9.6, 32.5, 1], [9.8, 29.1, 1], [11.1, 94.6, 1, "moved to the ionisation energy"], [13.4, 26.0, 4], [14.2, 28.6, 2], [14.5, 36.2, 8], [15.1, 33.7, 8], [15.4, 26.4, 2], [19.4, 26.1, 4], [20.2, 35.6, 8], [23.6, 32.5, 2], [26.3, 41.3, 8], [32.0, 38.7, 4], [47.4, 65.8, 1], [48.7, 64.9, 2], [50.3, 65.4, 2], [51.3, 65.5, 1], [78.7, 37.1, 1], [80.6, 37.1, 1], [305.5, 435.9, 22]], "BEB_cross_section_Å²": {"8 eV": 0.13, "10 eV": 0.94, "12 eV": 2.7, "15 eV": 5.37, "20 eV": 11.2, "30 eV": 19.8, "50 eV": 26.9, "70 eV": 28.4, "100 eV": 27.6, "200 eV": 21.9, "500 eV": 12.9, "1000 eV": 7.81}, "its_peak": {"eV": 74, "Å²": 28.4}, "BEB_rate_coefficient_for_Maxwellian_electrons_m³_per_s": {"kT = 2 eV": {"value": 1.4e-15, "with_the_methods'_highest_and_lowest_ionisation_energies": [1.4e-15, 1.5e-15]}, "kT = 3 eV": {"value": 8.4e-15, "with_the_methods'_highest_and_lowest_ionisation_energies": [8.4e-15, 8.7e-15]}, "kT = 5 eV": {"value": 4.5e-14, "with_the_methods'_highest_and_lowest_ionisation_energies": [4.5e-14, 4.6e-14]}, "kT = 10 eV": {"value": 2.1e-13, "with_the_methods'_highest_and_lowest_ionisation_energies": [2.1e-13, 2.1e-13]}}, "on_G₀W₀'s_levels": {"G₀W₀_levels_[binding_eV,kinetic_eV,electrons,make-up]": [[6.5, 85.2, 1, "79% Ti 3d"], [8.5, 38.7, 3, "78% C 2p"], [8.6, 45.6, 1, "64% C 2p, 26% Ti 3d"], [9.0, 31.3, 2, "94% C 2p"], [9.0, 37.3, 2, "80% C 2p"], [9.3, 33.9, 2, "88% C 2p"], [12.5, 27.1, 4, "60% C 2p, 35% H 1s"], [13.0, 31.0, 2, "84% C 2p"], [13.1, 36.7, 8, "78% C 2p"], [13.7, 25.8, 2, "88% C 2p"], [13.8, 34.6, 8, "71% C 2p, 26% H 1s"], [17.5, 26.6, 4, "56% C 2p, 30% H 1s"], [18.0, 36.5, 8, "49% C 2p, 25% C 2s"], [20.5, 33.4, 2, "50% C 2s, 41% H 1s"], [22.5, 42.1, 8, "55% C 2s, 30% C 2p"], [26.9, 39.5, 4, "63% C 2s, 24% C 2p"], [42.4, 64.5, 3, "98% Ti 3p", "DFT's"], [43.4, 64.7, 3, "98% Ti 3p", "DFT's"], [68.1, 36.8, 2, "96% Ti 3s", "DFT's"], [279.6, 435.4, 22, "99% C 1s", "DFT's"]], "BEB_cross_section_Å²": {"8 eV": 0.126, "10 eV": 1.25, "12 eV": 3.05, "15 eV": 6.76, "20 eV": 13.6, "30 eV": 23.4, "50 eV": 30.9, "70 eV": 32.3, "100 eV": 31.2, "200 eV": 24.5, "500 eV": 14.3, "1000 eV": 8.65}, "its_peak": {"eV": 71, "Å²": 32.3}, "BEB_rate_coefficient_for_Maxwellian_electrons_m³_per_s": {"kT = 2 eV": 1.6e-15, "kT = 3 eV": 1e-14, "kT = 5 eV": 5.4e-14, "kT = 10 eV": 2.5e-13}, "agreement": "Its first level, at 6.53 eV, is 2% above ωB97M-V's vertical ionisation energy. Its peak is 14% above that on Hartree–Fock's levels, and its rate at kT = 3 eV is 20% above theirs."}, "in_ωB97M-V": {"dipole_moment_D": 1.52, "mean_polarisability_Å³": 21.9}, "atoms_in_ωB97X-D3(BJ)_Å": "Ti 0.000 0.000 0.000; C 0.600 -0.694 2.156; C -0.785 -0.964 2.002; C -0.923 -1.951 0.998; C 0.371 -2.289 0.529; C 1.315 -1.512 1.241; H 1.038 0.023 2.847; H -1.597 -0.487 2.552; H -1.864 -2.358 0.627; H 0.598 -3.001 -0.265; H 2.397 -1.529 1.104; C 0.281 1.043 -2.114; C 0.326 -0.359 -2.305; C -0.946 -0.882 -1.954; C -1.772 0.195 -1.539; C -1.010 1.384 -1.642; H 1.109 1.737 -2.259; H 1.183 -0.933 -2.660; H -1.237 -1.931 -1.994; H -2.807 0.120 -1.204; H -1.342 2.384 -1.363; C 0.779 1.843 0.809; H 0.209 2.119 1.716; H 0.770 2.714 0.135; H 1.824 1.688 1.139", "run_times": ["ωB97X-D3(BJ) relaxations of a neutral species, with its vibrations, and its single points in four functionals and with spin–orbit coupling, and its ions at that structure, its Hartree–Fock orbitals and its dipole in small fields, in PySCF (25 atoms): 5,945 s on 16 vCPUs (Intel Xeon).", "ωB97X-D3(BJ) single points of a neutral and its cation, with the neutral's Hartree–Fock orbitals and G0W0 levels, in PySCF (25 atoms): 703 s on 16 vCPUs (Intel Xeon)."]}